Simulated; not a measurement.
{"formula": "MnRuO4", "space_group": "I4_1md", "property": "surface energy and work function", "of": {"face": "(1 1 0)", "termination": "2 O, with MnRu at 0.88 Å beneath it as cut"}, "method": {"name": "r²SCAN on a slab", "program": "dft", "known_error": "In our r²SCAN tests on four faces of Fe and Ni, work functions were 0.25 to 1.0 eV too low, and Fe's mean surface energy matched measurement; other magnets' are untested."}, "notes": ["The slab was started in the crystal's magnetic order, and no other was tried at the face.", "The surface stress is rough: in our test on one face of a metal, it went from 0.8 to 1.9 N/m with the mesh and the thickness.", "The moments are sizes, for each element's outermost atoms, however deep those lie. Each is within a sphere whose radius is about 0.4 of its atom's shortest bond, so a change in that bond at the face changes the value by that alone.", "The cut breaks 7.6 Mn–O (1.91 Å) and 7.6 Ru–O (1.93 Å) bonds per nm², for the two new faces together.", "The slab's atoms weren't shaken in DFT, so any distortion that orders the orbitals at the face may have been missed. In our tests with a U on six faces whose ions have a choice of orbitals, shaking lowered two surface energies, by 12 and 23%.", "The slab is bare and stoichiometric. A learned potential (PET-OMat) chose its cut and starting positions, from which r²SCAN relaxed it. A reconstruction may have been missed, and no other thickness was tried.", "The remaining notes are on the crystal's structure and ground state.", "Without a U, r²SCAN can turn an insulating oxide or halide with moments into a metal.", "r²SCAN can give a metal moments that are too large, or that the real one lacks, and can choose the wrong order."], "caution": "Some of these results are doubtful; see the notes after them.", "structure": {"cell": {"a": 6.336, "c": 5.91}, "sites": [["Mn", "4a", 0, 0, 0], ["Ru", "4a", 0, 0, 0.4979], ["O", "8b", 0, 0.1982, 0.2388], ["O", "8b", 0, 0.1956, 0.7564]], "relaxed_in": "r²SCAN", "starting_structure": "a calculated one from the Alexandria database", "slab": {"atoms": 36, "thickness_A": 13.4, "surface_cell": {"a": 5.37, "b": 5.37, "gamma": 113.2}}}, "values": {"surface_energy_J_per_m2": 1.53, "work_function_eV": 6.4, "tensile_surface_stress_averaged_over_directions_N_per_m": 1.0, "outer_atoms_move_out_from_slab_middle_A": {"O": 0.13}, "moment_within_spheres_of_topmost_atoms_μB": {"Mn": 3.14, "Ru": 1.36}, "their_moment_within_spheres_in_the_crystal_μB": {"Mn": 2.47, "Ru": 0.95}}, "ground_state": {"method": "r²SCAN", "program": "dft", "energy_above_hull_meV_per_atom": 4, "magnetic_order": "antiferromagnetic"}, "notes_on_the_results": {"notes": ["The slab has a gap of 0.14 eV, at whose middle the Fermi level is taken.", "In r²SCAN+U (U = 1.7 eV on Mn) the crystal is a metal. Here it's relaxed and cut without the U, which our slabs keep only for closed shells, or for magnets with a clear gap. The slab's d or f electrons may still have settled in other orbitals than the crystal's, which isn't checked directly.", "The remaining notes are on the crystal's structure and ground state.", "The ground state leaves out spin–orbit coupling, which is strong on Ru, and can change or remove the moments, and with them the order and any gap."]}, "run_times": {"this_property": ["The learned potential PET-OMat, first guess at the structure, which DFT may not use (12 atoms): 9 s on 4 vCPUs (AMD EPYC).", "The learned potential PET-OMat, screening and relaxations of candidate slabs, 3 runs (at most 96 atoms): from 61 s (1 face) to 3.6 min (13 faces) on 16 vCPUs (Intel Xeon), summing to 6.4 min.", "r²SCAN relaxation in a fixed cell, 3 runs (spin-polarised, cell with vacuum): from 59 s (48 atoms, 42 k-points, 6 steps) to 4.0 min (36 atoms, 49 k-points, 8 steps) on 16 vCPUs, summing to 6.3 min.", "r²SCAN single point, 6 runs (spin-polarised): from 60 s (12 atoms, 1,815 k-points) to 3.6 min (36 atoms, 121 k-points, cell with vacuum) on 16 vCPUs, summing to 12 min.", "r²SCAN single point with band energies (36 atoms, 121 k-points, bands at 38 k-points, spin-polarised, cell with vacuum): 5.8 min on 16 vCPUs (Intel Xeon).", "Together these used 8.2 vCPU-hours.", "These runs were for 3 cuts of its faces together."]}}